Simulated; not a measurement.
{"formula": "TiO2", "space_group": "I4_1/amd", "property": "the electronic and static permittivities, Born charges and optical vibrations at Γ", "method": {"name": "the dielectric response, starting from the crystal as relaxed in PBE0", "program": "our DFT code", "run_in": "PBE0", "as_run": ["Our DFT code calculated the response to a field and the vibrations at Γ by perturbation theory in PBE0, for the relaxed crystal."], "by_quantity": ["birefringence: PBE0, of the electrons alone, at long wavelengths; in size", "refractive index: PBE0, of the electrons alone, at long wavelengths"], "in_general": "Perturbation theory gives the electronic permittivity and, except in most magnets, the Born charges. Where it can't take the ground state's functional, another stands in. Harmonic vibrations give the ions' part. Against measurements, r²SCAN's electronic permittivity was typically 5% off (HSE06's 2%), at worst 31% high or 66% low, and the top frequency 3%. Across 120 crystals, r²SCAN's static permittivity was typically 4% off below 20, and 21% above. Our DFT code gives the electrons' response and force constants. A repeat uses VASP. Our own scripts take slopes where runs give only forces or Berry phases, impose symmetry and sum rules, find the modes, and apply Gonze and Lee's formulas."}, "notes": ["Our DFT code calculated the response to a field and the vibrations at Γ by perturbation theory in PBE0, for the relaxed crystal."], "structure": {"origin_choice": 2, "cell": {"a": 3.76, "c": 9.582}, "sites": [["Ti", "4a", 0, 0.75, 0.125], ["O", "8e", 0, 0.25, 0.0813]], "relaxed_in": "PBE0", "starting_structure": "a measured one from the Crystallography Open Database"}, "values": {"electronic_permittivity": 5.23, "static_permittivity": 42.4, "refractive_index": 2.287, "birefringence": 0.053, "lowest_optical_vibration_at_Γ_in_cm⁻¹": 137, "highest_vibration_at_Γ_without_the_longitudinal_shift_in_cm⁻¹": 640, "highest_vibration_at_Γ_with_the_longitudinal_shift_in_cm⁻¹": 888}, "notes_on_the_results": {"notes": ["Electronic permittivity ε∞, with the ions held: 5.31 in the plane of a and b and 5.07 along c, with a mean of 5.23. Well below the gap and above the vibrations, the mean gives a refractive index of 2.287, and the birefringence is 0.053, with the lower index for a field along c.", "Born charges in e, as means over directions: Ti +5.98, O −2.99 (principal values −5.09, −2.77 and −1.11).", "Static permittivity, with the ions free and the cell held: 51.6 in the plane of a and b and 24.0 along c, with a mean of 42.4. Of the 37.2 that the ions add to the mean, 26.4 comes from the vibration at 247 cm⁻¹ (kinetic energy 61% O and 39% Ti), 6.33 from that at 350 cm⁻¹ (60% O and 40% Ti) and 4.47 from that at 425 cm⁻¹ (99% O). The polar vibrations' mean frequency, weighted by what each adds and taken over inverse squares, is 270 cm⁻¹.", "Optical vibrations at Γ, without the longitudinal shift, in cm⁻¹: 137 (×2), 191 (×2), 247* (×2), 350*, 394, 425* (×2), 517, 532, 565, 640 (×2). Those marked * are infrared-active. The lowest one's kinetic energy is 100% Ti, and the highest one's 100% O. With the field that a long polar wave brings, the highest frequency in any direction is 888 cm⁻¹, and that vibration's kinetic energy is 71% O and 29% Ti."]}, "run_times": {"this_calculation": ["Our DFT code, PBE0 DFPT Γ-point phonons with their ground state (6 atoms, 243 k-points): 6.3 min on 16 vCPUs (AMD EPYC).", "Our DFT code, PBE0 single point (6 atoms, 75 k-points): 8 s on 16 vCPUs (Intel Xeon).", "Our DFT code, PBE0 DFPT permittivity and Born charges with their ground state (6 atoms, 75 k-points): 40 s on 16 vCPUs (AMD EPYC).", "Together these used 1.9 vCPU-hours."]}}